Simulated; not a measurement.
{"formula": "C12H9Cl4NO", "space_group": "P-1", "property": "effective masses", "method": {"name": "r²SCAN+rVV10 without spin–orbit coupling or phonons, as the bare bands' conductivity masses, averaged over each edge's carriers at 300 K", "program": "The DFT code and BoltzTraP2 26.3.1"}, "notes": ["A carrier's mass is the harmonic mean over directions.", "The distance to the next band is the least at one k-point, among the states within 0.1 eV of the edge.", "A density-of-states mass gives the effective density of states at 300 K, and can lie under the conductivity mass where a band isn't parabolic.", "Values are capped at 50 mₑ. A heavier mass is only rough, and the interpolation's noise can make it far too light.", "The remaining notes are on the crystal's structure and ground state.", "In a crystal of molecules, the gap in r²SCAN+rVV10 was typically 35 to 45% narrower than by G₀W₀ in our tests."], "values": {"electron_mass_mₑ": 41, "electron_masses_by_direction_mₑ": {"at 10° from [101]": 30, "at 4° from [1−1−1]": 42, "at 6° from [110]": "over 50"}, "electron_density_of_states_mass_mₑ": 12, "effective_density_of_conduction_states_at_300_K_per_cm3": 1.1e+21, "conduction_bottom_at": "Γ", "distance_to_the_next_conduction_band_eV": 0.19, "hole_mass_mₑ": 37, "hole_masses_by_direction_mₑ": {"along a": 14, "at 4° from the normal to the ac plane": "over 50", "at 9° from the normal to the ab plane": "over 50"}, "hole_density_of_states_mass_mₑ": 13, "effective_density_of_valence_states_at_300_K_per_cm3": 1.2e+21, "valence_top_at": "Γ", "distance_to_the_next_valence_band_eV": 0.06}, "structure": {"cell": {"a": 7.089, "b": 9.268, "c": 10.701, "alpha": 98.82, "beta": 107.71, "gamma": 102.66}, "sites": [["C", "2i", 0.029, 0.1329, 0.3996], ["C", "2i", 0.0727, 0.2555, 0.5065], ["C", "2i", 0.0828, 0.6766, 0.4906], ["C", "2i", 0.1561, 0.352, 0.9932], ["C", "2i", 0.1607, 0.9209, 0.7041], ["C", "2i", 0.1756, 0.3966, 0.8787], ["C", "2i", 0.2346, 0.4578, 0.1173], ["C", "2i", 0.274, 0.5461, 0.8867], ["C", "2i", 0.2748, 0.7276, 0.5926], ["C", "2i", 0.3138, 0.8493, 0.7004], ["C", "2i", 0.3287, 0.6092, 0.1243], ["C", "2i", 0.3526, 0.6546, 0.0094], ["H", "2i", 0.0542, 0.5821, 0.4075], ["H", "2i", 0.1124, 0.3125, 0.7834], ["H", "2i", 0.1902, 1.0161, 0.7868], ["H", "2i", 0.2233, 0.295, 0.5852], ["H", "2i", 0.2889, 0.5805, 0.7969], ["H", "2i", 0.3951, 0.674, 0.5887], ["H", "2i", 0.3815, 0.1321, 0.2157], ["H", "2i", 0.4674, 0.8221, 0.9367], ["H", "2i", 0.4555, -0.008, 0.1452], ["O", "2i", 0.4514, 0.8001, 0.0238], ["N", "2i", 0.5019, 0.8948, 0.8101], ["Cl", "2i", 0.0319, 0.165, 0.9801], ["Cl", "2i", 0.2199, 0.0437, 0.3951], ["Cl", "2i", 0.218, 0.4014, 0.2604], ["Cl", "2i", 0.4194, 0.7442, 0.2742]], "relaxed_in": "r²SCAN+rVV10", "starting_structure": "a measured one from the Crystallography Open Database"}, "ground_state": {"method": "r²SCAN+rVV10", "program": "dft", "energy_above_hull_meV_per_atom": 263, "magnetic_order": "none"}, "notes_on_the_results": {"notes": ["Electrons, whose edge lies at Γ: 29.6 mₑ at 10° from [101], 41.6 at 4° from [1−1−1] and 62 at 6° from [110], with a harmonic mean of 40.5. Their density-of-states mass, with all bands and valleys, is 12.2 mₑ. At the edge's own wavevector, the next band lies 0.29 eV higher. Among the states within 0.1 eV of the edge, that vertical distance falls to about 0.19 eV.", "Holes, whose edge lies at Γ: 14.5 mₑ along a, 95 at 4° from the normal to the ac plane and 410 at 9° from the normal to the ab plane, with a harmonic mean of 36.6. Their density-of-states mass, with all bands and valleys, is 13.0 mₑ. At the edge's own wavevector, the next band lies 0.19 eV lower. Among the states within 0.1 eV of the edge, that vertical distance falls to about 0.06 eV."], "on_the_method": {"known_error": "We have no test on crystals of molecules or on bands as narrow as its electrons' and holes', whose masses depend strongly on the functional, and whose real carriers often hop as small polarons."}}, "run_times": {"this_property": ["r²SCAN+rVV10 single point with band energies, 4 runs (54 atoms, 18 k-points): from 31 s (bands at 72 k-points) to 2.0 min (bands at 320 k-points) on 16 vCPUs (Intel Xeon), summing to 4.0 min.", "BoltzTraP2, band interpolation and Boltzmann transport (54 atoms, 9 bands, 90 irreducible k-points): 5 s on 4 vCPUs (AMD EPYC).", "Together these used 65 vCPU-minutes."]}}